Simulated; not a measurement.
{"formula": "TaIr4Al3", "space_group": "P4/mmm", "property": "relaxed structure and formation energy", "method": {"name": "r²SCAN", "program": "our DFT code", "known_error": "On alloys and other crystals with few anions or none in our tests, it missed measured formation enthalpies by 0.05 eV per atom and volumes by 1.5% on average. Its competing phases and elements may have used any of our builds. Put on one zero, their energies agreed within 0.13 meV per atom in nine of ten, but about one magnetic run in fifty ended in another state."}, "notes": ["A learned potential took the relaxation's first steps, and DFT finished it. No distortion of lower symmetry was looked for, except any that an order of spins or orbitals brings, so the crystal may be unstable against one.", "The values with spin–orbit coupling rest on a further run, with no atom moved. All the others leave it out. In our tests on six compounds, our DFT code and VASP differed by 0.01 eV per atom on average in the coupling's effect on the formation energy.", "The hull is built from a list of measured and predicted phases of these elements, in the same method. Most of those were relaxed by a learned potential and then loosely by DFT, which in a few left the potential's cell as it was.", "In our tests the cohesive energies of 22 transition metals missed by 0.4 eV per atom on average, and a compound carries its elements' errors in proportion.", "The states at the Fermi level are averaged over about 0.1 eV.", "A label such as Ir1 counts that element's sites, in the structure's order.", "The formation energy is relative to bcc Ta, fcc Ir and fcc Al.", "Our list of phases has no other structure of this formula, so none was compared."], "structure": {"cell": {"a": 2.928, "c": 13.053}, "sites": [["Ta", "1a", 0, 0, 0], ["Ir", "2h", 0.5, 0.5, 0.1466], ["Ir", "2h", 0.5, 0.5, 0.3836], ["Al", "1b", 0, 0, 0.5], ["Al", "2g", 0, 0, 0.2629]], "relaxed_in": "r²SCAN", "before_relaxation": {"source": "a guess, made by putting other elements into another crystal's structure, and relaxing or resizing it with learned potentials", "space_group": "P4/mmm", "cell": {"a": 2.942, "c": 13.044}, "sites": [["Ta", "1a", 0, 0, 0], ["Ir", "2h", 0.5, 0.5, 0.1452], ["Ir", "2h", 0.5, 0.5, 0.3832], ["Al", "1b", 0, 0, 0.5], ["Al", "2g", 0, 0, 0.2631]]}}, "values": {"formation_energy_eV_per_atom": -0.982, "energy_above_hull_meV_per_atom": 0, "cohesive_energy_eV_per_atom": 6.89, "band_gap_eV": 0.0, "states_at_fermi_level_per_eV_per_atom": 0.21, "unenhanced_sommerfeld_coefficient_mJ_per_K2_per_mol_of_atoms": 0.49, "density_g_per_cm3": 15.3, "volume_Å3_per_atom": 13.98, "magnetic_order": "none", "formation_energy_with_spin_orbit_eV_per_atom": -0.96, "band_gap_with_spin_orbit_eV": 0.0, "states_at_fermi_level_with_spin_orbit_per_eV_per_atom": 0.21, "dimensions_of_bonding": 3, "is_polar": false, "nearest_neighbours_Å": {"Ir–Al": 2.57, "Ta–Ir": 2.82}, "neighbours": {"Ta": "8 Ir at 2.82 Å and 4 Ta at 2.93 Å [cuboctahedron]", "Ir1": "4 Al at 2.57 Å, 4 Ta at 2.82 Å and 5 Ir (4 at 2.93 and 1 at 3.09 Å)", "Ir2": "8 Al (4 at 2.57 and 4 at 2.60 Å) and 6 Ir (4 at 2.93, 1 at 3.04 and 1 at 3.09 Å)", "Al1": "8 Ir at 2.57 Å and 4 Al at 2.93 Å", "Al2": "8 Ir (4 at 2.57 and 4 at 2.60 Å) and 4 Al at 2.93 Å"}, "shortest_distances_of_other_pairs_Å": {"Ta–Al": 3.43}, "lowest_mixture_of_other_formulas": [{"formula": "TaIr5Al4", "space_group": "P4/mmm", "share_of_atoms": 0.625, "formation_energy_eV_per_atom": -0.994, "structure_is_from": "Alexandria"}, {"formula": "TaIr3Al2", "space_group": "P4/mmm", "share_of_atoms": 0.375, "formation_energy_eV_per_atom": -0.958, "structure_is_from": "Alexandria"}], "energy_above_that_mixture_meV_per_atom": -2}, "notes_on_the_results": {"notes": ["The relaxed crystal is itself among the listed phases, one built by analogy with a form of Ir₄GaAl₃.", "No lower state came from starting with parallel or opposed spins."]}, "run_times": {"relaxation_and_ground_state": ["The learned potential PET-MAD, first guess at the structure, which DFT may not use (8 atoms): 16 s on 4 vCPUs (AMD EPYC).", "Our DFT code, r²SCAN single point, 9 runs: from 6 s (8 atoms, 288 k-points, light settings) to 12 s (8 atoms, 864 k-points) on 4 vCPUs (AMD EPYC), summing to 79 s.", "Our DFT code, r²SCAN single point (16 atoms, 144 k-points, spin-polarised, light settings): 10 s on 16 vCPUs (AMD EPYC).", "Our DFT code, r²SCAN relaxation (8 atoms, 324 k-points, 6 steps): 15 s on 4 vCPUs (AMD EPYC).", "Our DFT code, r²SCAN relaxation (8 atoms, 864 k-points, 4 steps): 8 s on 16 vCPUs (AMD EPYC).", "Our DFT code, r²SCAN single point with band energies (8 atoms, 507 k-points, bands at 207 k-points): 15 s on 4 vCPUs (AMD EPYC).", "Our DFT code, r²SCAN single point with density of states (8 atoms, 200 k-points, 1,600-point k-mesh for the density of states): 9 s on 4 vCPUs (AMD EPYC).", "Our DFT code, r²SCAN+SOC single point with density of states (8 atoms, 200 k-points, 1,600-point k-mesh for the density of states): 13 s on 16 vCPUs (AMD EPYC).", "Together these used 17 vCPU-minutes."]}}